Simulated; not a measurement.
{"formula": "CuTi2O2(PO4)2", "space_group": "P2_1/c", "property": "electric field gradients and quadrupole couplings", "method": {"name": "r²SCAN+U (U = 3 eV on Cu and 1.4 eV on Ti)", "program": "dft", "known_error": "In our tests on 74 crystals, none a known magnet or with a U, 83 quadrupole couplings lay typically 10% from the measured ones, but small ones can be far off, and in four salts with nearly degenerate d orbitals Fe's Mössbauer splittings were mostly 1.6 to 3 times too large."}, "notes": ["The gradients are for atoms at rest. Vzz is the tensor's principal value of largest size. A coupling is the size of eQVzz/h, for the isotope's tabulated quadrupole moment Q (Stone, IAEA, INDC(NDS)-0833, 2021). A site's number counts its element's sites in the structure's order.", "The gradients are those of the magnetic state, whose order, uneven filling of the orbitals or slight distortion can give a site a gradient or an asymmetry that the structure's symmetry forbids. Where it makes a site's atoms differ, the largest is given. An NQR line leaves out the hyperfine field of that order, which would split it.", "The remaining notes are on the crystal's structure and ground state.", "A crystal with this formula and space group has been made, but this one began from another, predicted structure, and needn't have the same arrangement of atoms.", "In our tests on ten oxides and oxychlorides of divalent Cu, the gap in r²SCAN with a U missed measured ones by 0.4 eV on average, and was from 1.0 too narrow to 0.4 too wide.", "r²SCAN+U can choose the wrong magnetic order, or give one to a crystal that really has none."], "caution": "Some of these results are doubtful; see the notes after them.", "values": {"sites": {"Cu": {"Vzz_1e21_V_per_m2": -19.7, "asymmetry": 0.18, "Vzz_axis": "at 87° to its shortest bond (to O)", "isotope": "63Cu", "quadrupole_coupling_size_MHz": 105, "highest_NQR_line_MHz": 52.7}, "Ti": {"Vzz_1e21_V_per_m2": -3.71, "asymmetry": 0.84, "isotope": "49Ti", "quadrupole_coupling_size_MHz": 22.2, "highest_NQR_line_MHz": 4.39}, "P": {"Vzz_1e21_V_per_m2": -0.58, "asymmetry": 0.41}, "O1": {"Vzz_1e21_V_per_m2": 9.73, "asymmetry": 0.76, "isotope": "17O", "quadrupole_coupling_size_MHz": 6.02, "highest_NQR_line_MHz": 1.66}, "O2": {"Vzz_1e21_V_per_m2": -3.38, "asymmetry": 0.92, "isotope": "17O", "quadrupole_coupling_size_MHz": 2.1, "highest_NQR_line_MHz": 0.562}, "O3": {"Vzz_1e21_V_per_m2": 9.34, "asymmetry": 0.05, "isotope": "17O", "quadrupole_coupling_size_MHz": 5.78, "highest_NQR_line_MHz": 1.73}, "O4": {"Vzz_1e21_V_per_m2": 9.37, "asymmetry": 0.25, "isotope": "17O", "quadrupole_coupling_size_MHz": 5.8, "highest_NQR_line_MHz": 1.72}, "O5": {"Vzz_1e21_V_per_m2": 9.71, "asymmetry": 0.12, "isotope": "17O", "quadrupole_coupling_size_MHz": 6.01, "highest_NQR_line_MHz": 1.8}}}, "structure": {"cell": {"a": 7.269, "b": 7.097, "c": 7.446, "beta": 117.93}, "sites": [["Cu", "2a", 0, 0, 0], ["Ti", "4e", 0.2636, 0.2209, 0.796], ["P", "4e", 0.2506, 0.6326, 0.0015], ["O", "4e", 0.0577, 0.7382, 0.3974], ["O", "4e", 0.2254, 0.1551, 0.0035], ["O", "4e", 0.2424, 0.5202, 0.1732], ["O", "4e", 0.2494, 0.4995, 0.8392], ["O", "4e", 0.4424, 0.7403, 0.5886]], "relaxed_in": "r²SCAN+U (U = 3 eV on Cu and 1.4 eV on Ti)", "starting_structure": "a calculated one from the Open Quantum Materials Database"}, "ground_state": {"method": "r²SCAN+U", "program": "dft", "energy_above_hull_meV_per_atom": 0, "magnetic_order": "antiferromagnetic", "kind_of_order_is_decided_in_this_method": false}, "notes_on_the_results": {"notes": ["By Löwdin's projections, Cu's d orbitals hold 9.23 electrons, and dxy + dx²−y² − (dxz + dyz)/2 − dz² is −0.69, with z along the axis of Vzz. These counts move charge from anions to cations, so they compare only between sites with like neighbours, and to about 0.03 electron. A positive imbalance makes Vzz more positive, but uneven p orbitals, which aren't counted, often outweigh it.", "Where the asymmetry is near 1, Vzz's sign and axis say little.", "The remaining notes are on the crystal's structure and ground state.", "The magnetic order is undecided, since the lowest states are too close to rank with confidence.", "The gap depends on the order: in r²SCAN+U and on the same k-points, another state, with a net moment of 1.0 μB per formula unit, has a gap that is 0.09 eV narrower.", "The electrons with a U may settle in several states, and this is the lowest that a search found in this cell."]}, "run_times": {"this_property": ["r²SCAN+U single point with electric field gradients (30 atoms, 120 k-points, spin-polarised): 73 s on 16 vCPUs (AMD EPYC).", "r²SCAN+U single point (30 atoms, 120 k-points, spin-polarised): 92 s on 16 vCPUs (AMD EPYC).", "Together these used 44 vCPU-minutes."]}}